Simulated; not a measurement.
{"formula": "Nb5V2Mo4", "space_group": "C2/m", "property": "electric field gradients and quadrupole couplings", "method": {"name": "r²SCAN", "program": "dft", "known_error": "In our tests on 74 crystals, 83 quadrupole couplings of various elements lay typically 10% from the measured ones, and within 25% four times in five, though small ones can be far off."}, "notes": ["The gradients are for atoms at rest. Vzz is the tensor's principal value of largest size. A coupling is the size of eQVzz/h, for the isotope's tabulated quadrupole moment Q (Stone, IAEA, INDC(NDS)-0833, 2021). A site's number counts its element's sites in the structure's order."], "caution": "Some of these results are doubtful; see the notes after them.", "structure": {"cell": {"a": 16.444, "b": 3.177, "c": 7.04, "beta": 104.16}, "sites": [["Nb", "2a", 0, 0, 0], ["Nb", "4i", 0.2763, 0, 0.3609], ["Nb", "4i", 0.3645, 0, 0.819], ["V", "4i", 0.0856, 0, 0.4591], ["Mo", "4i", 0.1804, 0, 0.9058], ["Mo", "4i", 0.4551, 0, 0.2817]], "relaxed_in": "r²SCAN", "starting_structure": "a calculated one from the Alexandria database"}, "values": {"sites": {"Nb1": {"Vzz_1e21_V_per_m2": 3.92, "asymmetry": 0.87, "Vzz_axis": "at 36° to its shortest bond (to Nb)", "isotope": "93Nb", "quadrupole_coupling_size_MHz": 30.4, "highest_NQR_line_MHz": 4.73}, "Nb2": {"Vzz_1e21_V_per_m2": 1.06, "asymmetry": 0.47, "Vzz_axis": "at 37° to its shortest bond (to Mo)", "isotope": "93Nb", "quadrupole_coupling_size_MHz": 8.18, "highest_NQR_line_MHz": 1.34}, "Nb3": {"Vzz_1e21_V_per_m2": -1.75, "asymmetry": 0.73, "Vzz_axis": "at 36° to its shortest bond (to Mo)", "isotope": "93Nb", "quadrupole_coupling_size_MHz": 13.5, "highest_NQR_line_MHz": 2.16}, "V": {"Vzz_1e21_V_per_m2": -0.12, "asymmetry": 0.3, "isotope": "51V", "quadrupole_coupling_size_MHz": 0.15, "highest_NQR_line_MHz": 0.032}, "Mo1": {"Vzz_1e21_V_per_m2": -3.92, "asymmetry": 0.79, "isotope": "95Mo", "quadrupole_coupling_size_MHz": 2.08, "highest_NQR_line_MHz": 0.571}, "Mo2": {"Vzz_1e21_V_per_m2": -1.74, "asymmetry": 0.74, "isotope": "95Mo", "quadrupole_coupling_size_MHz": 0.926, "highest_NQR_line_MHz": 0.256}}}, "ground_state": {"method": "r²SCAN", "program": "dft", "energy_above_hull_meV_per_atom": 70, "magnetic_order": "none"}, "notes_on_the_results": {"notes": ["At Nb2, a coarser mesh of k-points changes the gradient by 8%.", "At Nb3, a coarser mesh of k-points changes the gradient by 6%.", "By Löwdin's projections, Nb1's d orbitals hold 4.38 electrons, and dxy + dx²−y² − (dxz + dyz)/2 − dz² is −0.05, with z along the axis of Vzz; Nb2's d orbitals hold 4.39 electrons, and dxy + dx²−y² − (dxz + dyz)/2 − dz² is −0.02, with z along the axis of Vzz; Nb3's d orbitals hold 4.39 electrons, and dxy + dx²−y² − (dxz + dyz)/2 − dz² is +0.04, with z along the axis of Vzz. These counts move charge from anions to cations, so they compare only between sites with like neighbours, and to about 0.03 electron. A positive imbalance makes Vzz more positive, but uneven p orbitals, which aren't counted, often outweigh it.", "At V, Mo1 and Mo2, a coarser mesh of k-points may change the gradient by up to a quarter, or by 0.04 × 10²¹ V/m² where it is small.", "Where the asymmetry is near 1, Vzz's sign and axis say little."]}, "run_times": {"this_property": ["r²SCAN single point with electric field gradients, 2 runs (11 atoms): 10 s (560 k-points) and 27 s (1,323 k-points) on 16 vCPUs.", "r²SCAN single point (11 atoms, 560 k-points): 14 s on 16 vCPUs (AMD EPYC).", "Together these used 14 vCPU-minutes."]}}